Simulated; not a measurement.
{"material": "A free film of tetragonal (P4₂/nmc) Hf0.5Zr0.5O2 with (101) faces, 5 layers of cations thick, with its lattice free, bare", "series": ["A free film of tetragonal (P4₂/nmc) Hf0.5Zr0.5O2 with (101) faces, 5 layers of cations thick, bare. What changes is the strain.", "A free film of a compound in the phase tetragonal (P4₂/nmc) with (101) faces, 5 layers of cations thick, with its lattice free, bare. What changes is the compound.", "A free film of Hf0.5Zr0.5O2 with faces that come from the fluorite cube's {111}, 5 layers of cations thick, with its lattice free, bare. What changes is the phase and its face.", "A free film of tetragonal (P4₂/nmc) Hf0.5Zr0.5O2 with (101) faces, with its lattice free, bare. What changes is the thickness."], "method": "Plane-wave PAW DFT in VASP 6.6.1, with static nuclei and a 600 eV cutoff, on a neutral periodic film of Hf10Zr10O40 with 14 Å of vacuum and a dipole correction. It was cut from the crystal's r²SCAN+rVV10 structure (indexed on a cell of 3.580, 3.580 and 5.181 Å at 90.0°, 90.0° and 90.0°), with a face of 7.159 × 7.243 Å at 60.4°. Hf and Zr fill alternate planes, which cross the film. Energies are on a 1×2 k-mesh that is shifted off Γ. Levels are on a 2×2 one with Γ, which can miss a band's edge, and so are HSE06's energies, as differences from r²SCAN+rVV10's. One-shot HSE06 is HSE06's energy and levels on r²SCAN+rVV10's orbitals, without self-consistency. There is no vibrational energy, substrate or electrode. It began as the film that was found at that lattice with the help of the learned potential PET-MAD, whose search is in its own record, and r²SCAN+rVV10 then relaxed its atoms and its face's cell, with steps from PET-MAD. Areas are those before that, and its bonds are compared with the crystal's with that strain undone. Every atom was free, with no symmetry. The other functionals' values are single points on that structure and on its crystal's. By our own marks, a film keeps its phase if at most a twentieth of its middle layers' bonds break, as few are new, and as vectors they lie within 0.3 Å of the crystal's on average, and keep 40% of the differences between their lengths. A bond that moves by over 1.2 Å counts as broken.", "known_errors": ["r²SCAN+rVV10's bare surface energies, as means over Wulff shapes, against 17 measured on oxides, nearly all by calorimetry on powders: 28% off on average (our mark is 25%), and 7 are too large in size; the changes between them are 79% off (mark 50%), and 37 of 49 go the right way. This missed our marks. The measurements disagree too: monoclinic ZrO2 has 3.45 J/m² by its heat of solution (Radha et al., 2009), and 1.93 by that of adsorbing water (Drazin and Castro, 2015).", "r²SCAN+rVV10's shifts of the outer atoms, against 18 from diffraction on TiO2, Al2O3, MgO and ZnO: 64% off on average (our mark is 40%), and 12 are too large in size; 16 of 18 have the right sign. This missed our marks.", "The crystals' ionisation energies in HSE06, one-shot or self-consistent, against 9 from photoemission on oxides and GaN: 7% off on average (our mark is 10%), and 3 are too large in size; the changes between them are 71% off (mark 50%), and 24 of 27 go the right way. This missed our marks.", "A search with twice the effort, from another seed, found a lower form, by over 0.02 J/m², in 0 of 40 bare films that keep their phase. The largest gain was 0.00 J/m², or 0% of their mean surface energy.", "The records give the forms so found, but a film with no such start may have missed as much.", "In PBEsol, Quantum ESPRESSO's energies for each area differ from VASP's by 1.1% on average, in 82 of our bare films.", "On average over the 306 of our bare Hf0.5Zr0.5O2 films that had both, one-shot HSE06 differs from self-consistent HSE06 by 0.2% in the energy for each area, +0.05 eV (+0.6%) in the ionisation energy and +0.13 eV (+2.4%) in the gap."], "thickness_at_the_crystal's_density_nm": 1.47, "energies": {"about": "The film's energy over that of its crystal, for the area of its two faces, so it's their mean.", "surface_energy_J_per_m2": {"r²SCAN+rVV10": 1.346, "r²SCAN": 1.145, "PBEsol": 1.051, "LDA": 1.192, "one-shot HSE06": 1.02, "spread_as_percent_of_the_main_value": 24}, "the_compound's_usual_phase": "monoclinic (P2₁/c)", "the_film's_energy_over_that_phase's_crystal_meV_per_cation": {"r²SCAN+rVV10": 473.6, "r²SCAN": 436.4, "PBEsol": 402.3, "LDA": 420.2, "one-shot HSE06": 412.8}, "its_own_crystal's_part_of_that_meV_per_cation": {"r²SCAN+rVV10": 94.9, "r²SCAN": 114.1, "PBEsol": 106.6, "LDA": 84.7, "one-shot HSE06": 125.9}}, "r²SCAN+rVV10_stress": {"principal_strains_percent": [-2.55, -3.83], "energy_gained_by_freeing_the_lattice_meV_per_cation": 45.6}, "levels_eV": {"the_top's_vacuum_over_the_bottom's": {"r²SCAN+rVV10": -0.14, "r²SCAN": -0.14, "PBEsol": -0.13, "LDA": -0.13}, "about_the_edges": "Against the vacuum beside each face. The film's own edges are its last filled and first empty levels, wherever in the film they lie. The crystal's edges are those of the bulk, placed by the mean potential at the middle layers' cations, so they leave out surface states and confinement.", "the_film's_own_edges": {"r²SCAN+rVV10": {"top": {"ionisation_energy": 7.32, "electron_affinity": 2.87}, "bottom": {"ionisation_energy": 7.46, "electron_affinity": 3.0}, "gap": 4.46}, "one-shot HSE06": {"top": {"ionisation_energy": 8.06, "electron_affinity": 2.36}, "bottom": {"ionisation_energy": 8.2, "electron_affinity": 2.5}, "gap": 5.71}}, "the_crystal's_edges": {"r²SCAN+rVV10": {"top": {"ionisation_energy": 7.71, "electron_affinity": 2.88}, "bottom": {"ionisation_energy": 7.84, "electron_affinity": 3.02}, "gap": 4.82}, "one-shot HSE06": {"top": {"ionisation_energy": 8.41, "electron_affinity": 2.38}, "bottom": {"ionisation_energy": 8.54, "electron_affinity": 2.51}, "gap": 6.03}}}, "r²SCAN+rVV10_structure": {"about": "Coordinations are Hoppe's effective ones, with their weighted bond lengths. An anion's charge is Bader's, with its hydrogens'. A face's anions are those down to 1.2 Å under its outer layer of cations.", "space_group_within_0.05_A": "Pm", "its_cut_leaves_two_like_faces": true, "the_crystal": {"coordination": 6.7, "bond_A": 2.15, "bader_charge_e": 2.68, "anions": ["8 O on 4 cations at 2.22 Å, -1.34 e"]}, "layers_of_cations_from_the_top": {"coordination": [6.6, 7.2, 6.9, 7.1, 6.6], "bond_A": [2.16, 2.15, 2.144, 2.147, 2.159], "bader_charge_e": [2.68, 2.68, 2.68, 2.68, 2.68]}, "spacings_between_them_A": [3.006, 3.09, 3.091, 3.021], "their_changes_from_the_crystal's_percent": [2.1, 4.9, 4.9, 2.6], "each_face's_anions_and_any_foreign_ones_inside": {"top": ["4 O on 3 cations at 2.18 Å, -1.34 e", "4 O on 4 cations at 2.18 Å, -1.34 e"], "bottom": ["4 O on 3 cations at 2.18 Å, -1.34 e", "4 O on 4 cations at 2.19 Å, -1.34 e"]}, "cell_A": [[6.977, 0.002, 0.0], [3.49, 6.057, 0.0], [0.0, 0.0, 28.0]], "fractional_positions": {"O": "0.4466 0.6066 0.7501; 0.9466 0.6066 0.7501; 0.9606 0.0782 0.7454; 0.4606 0.0782 0.7454; 0.1097 0.2798 0.6933; 0.6097 0.2798 0.6933; 0.1327 0.7341 0.6868; 0.6327 0.7341 0.6868; 0.7776 0.9436 0.6423; 0.2776 0.9436 0.6423; 0.3019 0.3951 0.6349; 0.8019 0.3951 0.6349; 0.4445 0.6099 0.5874; 0.9444 0.6099 0.5874; 0.9730 0.0528 0.5780; 0.4730 0.0528 0.5780; 0.1134 0.2717 0.5330; 0.6134 0.2717 0.5330; 0.6419 0.7146 0.5230; 0.1419 0.7147 0.5230; 0.7813 0.9359 0.4772; 0.2812 0.9359 0.4772; 0.3138 0.3708 0.4673; 0.8138 0.3708 0.4673; 0.4537 0.5907 0.4225; 0.9537 0.5907 0.4225; 0.9794 0.0394 0.4126; 0.4794 0.0394 0.4126; 0.1210 0.2560 0.3656; 0.6210 0.2560 0.3656; 0.6502 0.6979 0.3581; 0.1502 0.6979 0.3581; 0.2936 0.9104 0.3136; 0.7936 0.9104 0.3136; 0.3152 0.3672 0.3059; 0.8152 0.3672 0.3059; 0.4617 0.5744 0.2550; 0.9617 0.5744 0.2550; 0.9825 0.0326 0.2499; 0.4825 0.0326 0.2499", "Zr": "0.7894 0.9205 0.7184; 0.2894 0.9205 0.7184; 0.6233 0.2524 0.6087; 0.1233 0.2524 0.6087; 0.9614 0.5756 0.4972; 0.4614 0.5756 0.4972; 0.3003 0.8978 0.3879; 0.8003 0.8978 0.3879; 0.6382 0.2211 0.2813; 0.1382 0.2211 0.2812", "Hf": "0.7877 0.4233 0.7176; 0.2877 0.4233 0.7176; 0.1250 0.7487 0.6125; 0.6250 0.7487 0.6125; 0.4639 0.0705 0.5033; 0.9639 0.0705 0.5033; 0.8028 0.3925 0.3919; 0.3028 0.3925 0.3919; 0.6374 0.7231 0.2827; 0.1374 0.7231 0.2827"}}, "run_times": ["a crystal's r²SCAN+rVV10 relaxation in VASP, with steps from PET-MAD, 2 runs (12 atoms): 246 to 255 s each on 16 vCPUs (AMD EPYC).", "a search of the faces with the learned potential PET-MAD, 2 runs (60 atoms): 301 to 515 s each on 16 vCPUs (AMD EPYC, Intel Xeon).", "a film's r²SCAN+rVV10 relaxation in VASP, with steps from PET-MAD, 8 runs (60 atoms): 713 to 2,736 s each on 16 vCPUs (AMD EPYC, Intel Xeon).", "relaxations with the learned potential PET-MAD (60 atoms): 79 s on 8 vCPUs (Intel Xeon).", "a film's single points in VASP, in r²SCAN+rVV10, r²SCAN, PBEsol and the LDA, with Bader's charges by critic2 (60 atoms): 903 s on 16 vCPUs (AMD EPYC).", "a film's one-shot HSE06 single point in VASP, after one in r²SCAN+rVV10 (60 atoms): 2,529 s on 16 vCPUs (AMD EPYC).", "a crystal's single points in VASP, in r²SCAN+rVV10, r²SCAN, PBEsol and the LDA, with Bader's charges by critic2 (12 atoms): 261 s on 8 vCPUs (AMD EPYC).", "a crystal's one-shot HSE06 single point in VASP, after one in r²SCAN+rVV10, 3 runs (12 atoms): 203 to 313 s each on 8 vCPUs (AMD EPYC).", "a crystal's single points in VASP, in r²SCAN+rVV10, r²SCAN, PBEsol and the LDA, with Bader's charges by critic2, 2 runs (12 atoms): 192 to 322 s each on 16 vCPUs (AMD EPYC)."]}